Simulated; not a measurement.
{"formula": "TiCuGe", "space_group": "P-62m", "property": "plasma frequency and Fermi velocity", "method": {"name": "r²SCAN", "program": "The DFT code and BoltzTraP2 26.3.1", "known_error": "In our tests on 28 metals, its plasma frequencies missed the measured ones by 13% in the median and were mostly too high, most of all in the magnets Fe and FeSn, at 1.7 and 2.6 times the measured."}, "notes": ["BoltzTraP2 interpolated the bands from 1105 irreducible k-points. The sums over the Fermi surface are at 300 K, without spin–orbit coupling. The plasma frequency is Drude's, unscreened. All electrons are taken to have one mean free path λ, which isn't calculated. Correlations that make electrons heavier are left out.", "These are the figures of the magnetic order that is given, and can change much with that order.", "The remaining notes are on the crystal's structure and ground state.", "r²SCAN can give a metal moments that are too large, or that the real one lacks, and can choose the wrong order."], "caution": "Some of these results are doubtful; see the notes after them.", "structure": {"cell": {"a": 6.245, "c": 3.862}, "sites": [["Ti", "3f", 0.4262, 0, 0], ["Cu", "3g", 0.7579, 0, 0.5], ["Ge", "1a", 0, 0, 0], ["Ge", "2d", "1/3", "2/3", 0.5]], "relaxed_in": "r²SCAN", "starting_structure": "a calculated one from the Alexandria database"}, "values": {"plasma_frequency_eV": 0.56, "rms_fermi_velocity_1e5_m_per_s": 2.0, "resistivity_times_mean_free_path_1e-16_ohm_m2": 377, "lowest_plasma_frequency_eV": 0.47, "highest_plasma_frequency_eV": 0.6, "resistivity_times_mean_free_path_along_best_axis_1e-16_ohm_m2": 325, "resistivity_times_mean_free_path_along_worst_axis_1e-16_ohm_m2": 554}, "ground_state": {"method": "r²SCAN", "program": "dft", "energy_above_hull_meV_per_atom": 25, "magnetic_order": "antiferromagnetic"}, "notes_on_the_results": {"notes": ["The plasma frequency is 0.60 eV in the ab plane and 0.47 along c, with a root mean square of 0.56. On their own k-mesh, these sums have 0.043 states per eV and atom at the Fermi level.", "The resistivity times λ is 325 × 10⁻¹⁶ Ω m² in the ab plane and 554 along c, with a harmonic mean of 377.", "In this method it has few carriers, whose number rests on a slight overlap of the bands, so these figures are only rough.", "The remaining notes are on the crystal's structure and ground state.", "The crystal lies 25 meV per atom above another structure of this formula, one built by analogy with a form of HfCuGe, in space group I4/mmm."]}, "run_times": {"this_property": ["r²SCAN single point with band energies, 11 runs (18 atoms, 448 k-points, spin-polarised): from 34 s (bands at 40 k-points) to 4.8 min (bands at 369 k-points) on 16 vCPUs, summing to 27 min.", "BoltzTraP2, band interpolation and Boltzmann transport, 5 runs (18 atoms, 12 bands): from 3 s (40 irreducible k-points) to 15 s (1,105 irreducible k-points) on 4 vCPUs (AMD EPYC), summing to 29 s.", "Together these used 7.3 vCPU-hours."]}}